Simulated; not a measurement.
{"formula": "MgCu2", "space_group": "P6_3/mmc", "property": "pair of antisites", "of": {"defect": "Cu and Mg on each other's sites", "charge": 0}, "method": {"name": "r²SCAN supercell, relaxed in a fixed cell", "program": "dft", "known_error": "It wasn't checked against measurement; in our tests larger cells changed it by up to 0.52 eV, and may change it by more where the two atoms aren't neighbours or leave their sites."}, "notes": ["Two nearby atoms of unlike elements, from among Cu and Mg, were exchanged in a supercell of 48 atoms that repeats every 9.4 Å, and all atoms were relaxed in the fixed cell.", "An element's sites are numbered in the order in which the structure lists them."], "structure": {"cell": {"a": 4.925, "c": 8.016}, "sites": [["Mg", "4f", "1/3", "2/3", 0.0621], ["Cu", "2a", 0, 0, 0], ["Cu", "6h", 0.831, 0.662, 0.25]], "relaxed_in": "r²SCAN", "starting_structure": "a calculated one from the Alexandria database"}, "values": {"energy_to_exchange_two_nearby_atoms_eV": 1.05}, "ground_state": {"method": "r²SCAN", "program": "dft", "energy_above_hull_meV_per_atom": 0, "magnetic_order": "none"}, "notes_on_the_results": {"notes": ["The cheapest pair is Cu1–Mg (2.89 Å), whose exchange takes 1.05 eV.", "The mean distance to the atoms that were nearest to each site goes from 2.47 to 2.54 Å with Mg on Cu1's site (6 Cu) and from 2.91 to 2.89 Å with Cu on Mg's site (5 Mg and 11 Cu, which end at 2.79 to 3.01 Å).", "A learned potential (PET-OMat) gave DFT its first guesses, and found no other low minimum by pushing the atoms around this pair, leaving aside any in which it goes back. Also relaxed: Cu2–Mg (2.89 Å), 0.15 eV higher; Cu2–Mg (2.87 Å), 0.15 eV higher. Part of that comparison is only on the relaxation's coarser k-points."]}, "run_times": {"this_property": ["The learned potential PET-OMat, relaxations of a supercell with an antisite pair (48 atoms, 3 defect positions): 37 s on 16 vCPUs (AMD EPYC).", "r²SCAN relaxation in a fixed cell, 4 runs (48 atoms, 3×3×3 k-mesh, 4 steps): 36 s to 2.3 min each on 16 vCPUs, summing to 6.0 min.", "r²SCAN single point, 8 runs (48 atoms): from 60 s (3×3×3 k-mesh, spin-polarised) to 3.5 min (6×6×6 k-mesh) on 16 vCPUs, summing to 17 min.", "r²SCAN single point, 2 runs (12 atoms): 16 s (108 k-points) and 64 s (864 k-points) on 4 vCPUs (Intel Xeon).", "Together these used 6.4 vCPU-hours.", "Its runs, timed or not, include those on the perfect crystal."]}}